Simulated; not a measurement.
{"formula": "Ba5InI4", "space_group": "I4/m", "property": "optical response and colour of a metal", "method": {"name": "r²SCAN+rVV10", "program": "dft", "known_error": "In our tests on 21 metals, its reflectance near 633 nm missed the measured one by 4 percentage points in the median, but by 19 to 28 in copper, TiN and AuAl₂, and in an earlier test by 38 in VN."}, "notes": ["The spectrum is that of independent particles, without local fields or spin–orbit coupling. The free electrons' damping isn't calculated, but taken as 0.1 eV. The transitions between bands are smeared by 0.1 eV, and their lifetimes, which would smooth peaks and dips, are left out.", "A reflectance is a flat surface's at normal incidence, and the colour is that of its mirror reflection in daylight. They and ε are means over polarisations. The film is free-standing and has that mean ε, and the sunlight is AM1.5G. The sphere is far smaller than the wavelength, and a value for a range is a mean over photon energy.", "The lowest plasmon is taken as the first energy at which ε₁ rises through zero with an ε₂ under 2, or under 5 if that zero is sharp. The strongest peak of energy loss can lie far higher. Over 8 eV ε₁ often grazes zero, so the plasmon can be many eV wide, and another zero could have counted. Its energy hasn't been tested against measurement."], "values": {"unscreened_plasma_energy_of_free_electrons_eV": 1.83, "least_unscreened_plasma_energy_over_polarisations_eV": 1.67, "polarisation_of_plasmon_and_onset": "along c", "lowest_plasmon_eV": 10.03, "interband_onset_eV": null, "reflectance_percent": {"450 nm": 19, "550 nm": 27, "633 nm": 29, "650 nm": 30}, "permittivity_at_633_nm": {"ε1": 0.74, "ε2": 5.3}, "interband_ε2": {"0.5 eV": 25, "0.75 eV": 16, "1 eV": 12, "1.25 eV": 8.9, "1.5 eV": 6.3, "2 eV": 5.1, "3 eV": 2.6, "5 eV": 1.6}, "colour_CIELAB": {"L*": 59, "a*": -1, "b*": 13, "C*": 13}, "sunlight_absorbed_by_an_opaque_piece_percent": 66, "daylight_through_a_10_nm_film_percent": 63, "width_of_hyperbolic_range_eV": 0.0, "absorption_of_a_small_sphere_in_water_um2_per_um3": {"400 to 700 nm": 28, "700 to 1350 nm": 16}, "mean_interband_ε2_from_800_to_2500_nm": 13}, "structure": {"cell": {"a": 11.176, "c": 7.011}, "sites": [["Ba", "2a", 0, 0, 0], ["Ba", "8h", 0.2144, 0.4001, 0], ["In", "2b", 0, 0, 0.5], ["I", "8h", 0.0937, 0.6921, 0]], "relaxed_in": "r²SCAN+rVV10", "starting_structure": "a calculated one from the Alexandria database"}, "ground_state": {"method": "r²SCAN+rVV10", "program": "dft", "energy_above_hull_meV_per_atom": 0, "magnetic_order": "none"}, "notes_on_the_results": {"notes": ["The free electrons' plasma energy is 1.83 eV (1.7 across c and 2.1 along c). The plasmon is given for light polarised along c, where the crystal conducts best. That polarisation's ε₁ first rises through zero at 1.49 eV, but with an ε₂ of 6.9 that is too damped to count as a plasmon. The lowest zero that is sharp, or has little loss, is the plasmon at 10.03 eV.", "Up to 8 eV, the mean ε₂ of the transitions between bands has a local peak of 5.4 at 6.7 eV. For light polarised along c, the ε₂ of the transitions between bands is already over 1 at 0.3 eV, the lowest energy that is looked at, so no onset is given. A clear window, in which it stays under 1 just above the plasmon, is looked for only where the plasmon lies under 5 eV.", "Between 0.5 and 5 eV, a small sphere of it in water absorbs with its most prominent peak at 2.64 eV, where its cross-section for each volume is 33 μm² per μm³ and ε is 0.70 + 3.5i. The sphere's plasmon needs ε₁ near −3.5 and a small ε₂.", "From 1.68 eV to 1.91 eV, ε₁ is negative for one polarisation and positive for another, and that is the widest of several such stretches. But to count as hyperbolic it has to be larger in size than ε₂ in both, and no such range is 0.05 eV wide. Within that stretch it comes nearest at 1.80 eV, where ε is 1.2 + 5.4i across c and −0.39 + 5.9i along c."]}, "run_times": {"this_property": ["r²SCAN+rVV10 single point with independent-particle optics (10 atoms, 160 k-points, 80-point k-mesh for the optics, 206 bands, k·p interpolation between the k-points): 23 s on 16 vCPUs (AMD EPYC)."]}}